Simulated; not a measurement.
{"formula": "C3H10Cl2N2O4", "space_group": "P-1", "property": "effective masses", "method": {"name": "r²SCAN+rVV10 without spin–orbit coupling or phonons, as the bare bands' conductivity masses, averaged over each edge's carriers at 300 K", "program": "The DFT code and BoltzTraP2 26.3.1"}, "notes": ["A carrier's mass is the harmonic mean over directions.", "The distance to the next band is the least at one k-point, among the states within 0.1 eV of the edge.", "A density-of-states mass gives the effective density of states at 300 K, and can lie under the conductivity mass where a band isn't parabolic.", "Coordinates of k are in the reciprocal axes of the conventional cell.", "The remaining notes are on the crystal's structure and ground state.", "In a crystal of molecules, the gap in r²SCAN+rVV10 was typically 35 to 45% narrower than by G₀W₀ in our tests."], "caution": "Some of these results are doubtful; see the notes after them.", "values": {"electron_mass_mₑ": 2.8, "electron_masses_by_direction_mₑ": {"at 7° from b": 2.0, "at 6° from the normal to the ab plane": 2.9, "at 5° from a": 4.5}, "electron_density_of_states_mass_mₑ": 3.9, "effective_density_of_conduction_states_at_300_K_per_cm3": 2e+20, "conduction_bottom_at": "near k = (0.33, 0, −0.33)", "distance_to_the_next_conduction_band_eV": 0.11, "hole_mass_mₑ": 8.2, "hole_masses_by_direction_mₑ": {"at 9° from [110]": 5.2, "at 15° from the normal to the ab plane": 8.3, "at 15° from [1−10]": 18}, "hole_density_of_states_mass_mₑ": 6.1, "effective_density_of_valence_states_at_300_K_per_cm3": 3.8e+20, "valence_top_at": "Γ", "distance_to_the_next_valence_band_eV": 0.01}, "structure": {"cell": {"a": 5.922, "b": 7.376, "c": 9.241, "alpha": 93.21, "beta": 101.47, "gamma": 91.25}, "sites": [["C", "2i", 0.1418, 0.1159, 0.3108], ["C", "2i", 0.1462, 0.7522, 0.8843], ["C", "2i", 0.1989, 0.741, 0.6307], ["H", "2i", -0.0056, 0.5375, 0.2958], ["H", "2i", 0.0432, -0.0121, 0.2881], ["H", "2i", 0.1079, 0.7302, 0.5165], ["H", "2i", 0.2225, 0.1372, 0.4269], ["H", "2i", 0.2203, 0.4471, 0.2446], ["H", "2i", 0.2403, 0.8824, 0.9029], ["H", "2i", 0.2691, 0.1212, 0.2411], ["H", "2i", 0.2606, 0.6388, 0.9036], ["H", "2i", 0.2948, 0.8699, 0.6576], ["H", "2i", 0.3116, 0.6272, 0.6537], ["O", "2i", 0.2082, 0.2495, 0.6816], ["O", "2i", 0.4121, 0.7793, 0.3601], ["O", "2i", 0.4858, 0.1042, 0.8529], ["O", "2i", 0.484, 0.5776, 0.1662], ["N", "2i", 0.0206, 0.7334, 0.7249], ["N", "2i", 0.109, 0.4358, 0.3154], ["Cl", "2i", 0.0489, 0.2543, 0.9944], ["Cl", "2i", 0.4515, 0.2488, 0.7518]], "relaxed_in": "r²SCAN+rVV10", "starting_structure": "a measured one from the Crystallography Open Database"}, "ground_state": {"method": "r²SCAN+rVV10", "program": "dft", "energy_above_hull_meV_per_atom": 654, "magnetic_order": "none"}, "notes_on_the_results": {"on_the_method": {"known_error": "We have no test on crystals of molecules or on bands as narrow as its holes', whose masses depend strongly on the functional, and whose real carriers often hop as small polarons."}}, "run_times": {"this_property": ["r²SCAN+rVV10 single point with band energies, 6 runs (42 atoms, 24 k-points): from 7 s (bands at 1 k-point) to 31 s (bands at 320 k-points) on 16 vCPUs (AMD EPYC), summing to 2.1 min.", "BoltzTraP2, band interpolation and Boltzmann transport (42 atoms, 11 bands, 599 irreducible k-points): 7 s on 4 vCPUs (Intel Xeon).", "Together these used 34 vCPU-minutes."]}}